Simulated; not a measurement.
{"formula": "Ag7Se2S2", "space_group": "Cm", "property": "plasma frequency and Fermi velocity", "method": {"name": "r²SCAN", "program": "The DFT code and BoltzTraP2 26.3.1", "known_error": "In our tests on 28 metals, its plasma frequencies missed the measured ones by 13% in the median and were mostly too high, most of all in the magnets Fe and FeSn, at 1.7 and 2.6 times the measured."}, "notes": ["BoltzTraP2 interpolated the bands from 246 irreducible k-points. The sums over the Fermi surface are at 300 K, without spin–orbit coupling. The plasma frequency is Drude's, unscreened. All electrons are taken to have one mean free path λ, which isn't calculated. Correlations that make electrons heavier are left out."], "structure": {"cell": {"a": 9.12, "b": 8.394, "c": 6.08, "beta": 90.51}, "sites": [["Ag", "2a", 0, 0, 0], ["Ag", "2a", 0.0668, 0, 0.5039], ["Ag", "2a", 0.4928, 0, 0.0877], ["Ag", "4b", 0.2323, 0.1938, 0.1875], ["Ag", "4b", 0.3285, 0.3029, 0.6757], ["Se", "2a", 0.3567, 0, 0.4657], ["Se", "2a", 0.8026, 0, 0.3202], ["S", "4b", 0.0809, 0.2691, 0.8607]], "relaxed_in": "r²SCAN", "starting_structure": "a calculated one from the Alexandria database"}, "values": {"plasma_frequency_eV": 1.8, "rms_fermi_velocity_1e5_m_per_s": 2.6, "resistivity_times_mean_free_path_1e-16_ohm_m2": 43.0, "lowest_plasma_frequency_eV": 1.11, "highest_plasma_frequency_eV": 2.65, "resistivity_times_mean_free_path_along_best_axis_1e-16_ohm_m2": 22.4, "resistivity_times_mean_free_path_along_worst_axis_1e-16_ohm_m2": 91.1}, "ground_state": {"method": "r²SCAN", "program": "dft", "energy_above_hull_meV_per_atom": 31, "magnetic_order": "none"}, "notes_on_the_results": {"notes": ["The plasma frequency is 2.65 eV along b, 1.23 at 2° from the normal to the ab plane and 1.11 at 2° from a, with a root mean square of 1.80. On their own k-mesh, these sums have 0.39 states per eV and atom at the Fermi level.", "The resistivity times λ is 22.4 × 10⁻¹⁶ Ω m² along b, 70.5 at 23° from c and 91.1 at 11° from [101], with a harmonic mean of 43.0."]}, "run_times": {"this_property": ["r²SCAN single point with band energies, 3 runs (11 atoms, 200 k-points): from 19 s (bands at 93 k-points) to 31 s (bands at 320 k-points) on 16 vCPUs (AMD EPYC), summing to 77 s.", "BoltzTraP2, band interpolation and Boltzmann transport, 2 runs (11 atoms, 4 bands): 2 s (93 irreducible k-points) and 2 s (246 irreducible k-points) on 4 vCPUs (AMD EPYC).", "Together these used 21 vCPU-minutes."]}}